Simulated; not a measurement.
{"property": "core-level binding energies and their shifts (XPS)", "surface": "bare monoclinic HfO₂(001)", "species": "SiMe2(NMe2)2 (bis(dimethylamino)dimethylsilane), adsorbed whole. 1 of its N is bonded to 1 Hf of the surface. Within the slab 1 Hf–O bond opened and 1 Hf–O bond formed.", "structure_from": "r²SCAN+rVV10 in our DFT code relaxed it, after a search with a learned potential. It's the lowest structure found in which the adsorbate stays whole, and its reactions, which may lead lower, weren't searched for. In that functional it lies at -2.08 eV from the clean slab and the free adsorbate.", "series": ["Core levels after adsorption of SiMe2(NMe2)2 on monoclinic HfO₂(001), changing how the surface is ended"], "slab": "The slab was cut from the bulk crystal, with 4 trilayers, of which the lowest is held. Its back is bare and relaxed. Here its cell has 64 O, 32 Hf, Si, 6 C, 18 H and 2 N in all, on 1.06 nm², which makes 0.95 of the added species per nm². The clean face is metastable, as a rearranged form of a slab of 96 atoms lies about 0.4 eV lower in r²SCAN+rVV10.", "definition": "A binding energy is the energy that takes one electron out of that atom's core shell, with the other electrons relaxed and the nuclei held, as in the main line of an X-ray photoelectron spectrum (XPS). It counts from the clean face's vacuum level, with the substrate's own lines held where they are on the clean face, as spectra are aligned in practice. A measured spectrum counts from the sample's Fermi level, and so lies several eV lower, so it's the distances between the lines here, the substrate's included, that compare with one. A shift is this line less the other, so that a positive one is a higher binding energy. Its initial-state part is the change in the depth of the shell's Kohn–Sham level without a hole, and its final-state part is the rest, which is negative where the hole is better screened. Satellites, multiplets and vibrations are left out.", "method": "Plane-wave PAW DFT in VASP 6.6.1, in r²SCAN, HSE06 and PBEsol, all on that one structure, with a cutoff of 450 eV, real-space projectors, Gaussian smearing of 0.05 eV, the Γ point, and the Coulomb kernel cut off across the vacuum. The PAW files are O, Hf_sv_GW, Si_GW, C, H and N_GW. Each energy is the difference of two self-consistent total energies, with and without the hole (ΔSCF). The hole is spherical and has no spin, and the rest of the core is frozen. The runs have no spin. The electron leaves the slab. Our own classical correction turns the thin slab, with a hole in every cell, into a thick solid with one hole. It treats the hole as a charge in a layered dielectric (after Komsa and Pasquarello, Phys. Rev. Lett. 110, 095505, 2013), whose permittivity is the slab's own answer to a field in r²SCAN. With a hole the bands' fillings are held, with few or no empty bands, so VASP's warnings of too few bands and of their order are expected. The energy is minimised until a step gains under 3 meV, or for at most 16 steps (twice, if those still gain over 30), in PBEsol from the ground state's orbitals, and then in each other functional from the last one's. That aims at the state which grows out of the ground state, though where the hole pulls an empty level down, electrons can drift into it. Charges are Bader's, from critic2, and count the hole's own. They're only a rough guide to a shift, since a hole makes its atom's basin swell, and the border between two atoms of one element moves easily. So a species' gain of Bader electrons overstates what the hole draws from the slab, most of all where its atom is bonded to the surface. A bond here is a distance within about 0.4 Å of the sum of two covalent radii.", "scale": "The calculation gives only differences, so each functional is made to match one measured line of each element, which no shift depends on: Si 2p3/2 at 107.1 eV in SiH4 gas (our estimate from the 107.3 eV that Ozaki et al., 2016 give for Si 2p, which we take for the doublet's centre); N 1s at 405.52 eV in NH3 gas (as given by Jana and Herbert, 2023); C 1s at 290.84 eV in CH4 gas (as given by Wang and Chong, 2025); Hf 4f7/2 at 14.2 eV from the Fermi level in hafnium (as given by the X-Ray Data Booklet), with HSE06 made to match r²SCAN on HfCl4 gas instead; O 1s at 539.9 eV in H2O gas (as given by Ozaki et al., 2016). ", "known_errors": "Our lab check was on OH, water and small molecules on oxides, half of them on TiO₂. r²SCAN missed 14 measured shifts between two lines of one element in one sample by 0.30 eV on average, or 11% of their mean size (HSE06 by 0.31 eV and PBEsol by 0.29 eV), and by 1.1 at most, and had the right sign in 14 of the 14 of 0.2 eV or more. It missed 4 distances between lines of unlike elements by 0.34 eV on average, or 0.16% (HSE06 by 0.26 eV and PBEsol by 0.53 eV), and by 0.5 at most. That met our own marks. It had no case like this one, with such a species on this sort of substrate, so these values' errors may be larger. A transition metal's own line in a compound is less sure: r²SCAN missed 6 measured shifts of Ti, Cr, Fe and Co between gases by 0.45 eV on average, or 18% (HSE06 by 0.30 eV). The scale of Hf is set in a metallic crystal, and carries over to other materials less well. On such scales r²SCAN's binding energies of gases were off from measurements by -0.1 to +0.1 eV for Sn, -1.2 to -0.3 eV for Ti, -1.1 to -0.3 eV for Cr, +0.3 to +0.4 eV for Fe and +0.2 to +0.9 eV for Co (at most 0.3%), and no other element was tested. A distance between such a line and another element's has that error too, and shifts between like compounds should be surer. On the molecules by which we chose the PAW files, r²SCAN's shifts differed on average from those of all-electron PySCF, whose whole core relaxes, by 0.18 eV for Si (7%; 6 molecules; 0.11 eV in the final-state part alone), 0.04 eV for N (1%; 8 molecules; 0.02 eV in the final-state part alone), 0.05 eV for C (1%; 10 molecules; 0.03 eV in the final-state part alone), 0.04 eV for Hf (2%; 3 molecules; 0.25 eV in the final-state part alone) and 0.03 eV for O (2%; 8 molecules; 0.05 eV in the final-state part alone). In tests on a few insulators and semiconductors, a line moved by 0.03 eV on average and 0.16 at most with the holes twice as far apart, at the same coverage (21 holes, in PBEsol); by 0.03 eV on average and 0.10 at most with a thicker slab (9 holes, in PBEsol); by 0.01 eV on average and 0.08 at most with a finer k-mesh (15 holes, in PBEsol); by 0.03 eV on average and 0.13 at most with a cutoff of 600 eV and exact projectors (9 holes, in r²SCAN). Between our thin slabs of one compound, the distance of the substrate's own lines from each other varies by up to about 0.4 eV (0.7 in SrTiO₃). No shift of a surface species from a free molecule was checked against measurements, and such a one also has the error of the face's vacuum level. The lines are for this coverage, and include the field of the species in the other cells. In three PBEsol tests outside metals, a quarter of the coverage moved a line by 0.14 to 0.37 eV, or 14 to 27% of the species' change to the vacuum level. A line also depends on its structure: bonds 0.02 Å shorter moved one molecule's Hf 4f by 0.22 eV.", "substrate": {"about": "Its own lines are of a hole on one atom near the clean slab's middle, which is only 5 Å under its outermost atoms, moved by their initial-state shifts to the mean of that element's atoms there.", "binding_energy_eV": {"Hf 4f7/2": {"r²SCAN": 22.11, "HSE06": 22.1, "PBEsol": 21.76}, "O 1s": {"r²SCAN": 536.05, "HSE06": 536.04, "PBEsol": 536.18}}, "standard_deviation_of_those_atoms'_levels_in_r²SCAN_eV": {"Hf": 0.02, "O": 0.19}, "electronic_permittivity_in_the_slab's_middle_in_r²SCAN": 4.2, "change_of_the_vacuum_level_from_the_clean_face's_in_r²SCAN_eV": -1.12}, "lines": [{"line": "Si 2p3/2", "atom": "Si1", "which_is": "Si in SiMe2(NMe2)2, bonded to 2 N and 2 C", "atoms_like_it_with_itself": 1, "bond_lengths_ang": {"N": [1.71, 1.84], "C": [1.86, 1.87]}, "height_over_the_clean_face's_outermost_heavy_atom_ang": 2.8, "binding_energy_eV": {"r²SCAN": 106.78, "HSE06": 106.83, "PBEsol": 106.71}, "shifts": [{"from": "free SiMe2(NMe2)2's Si bonded to 2 N and 2 C", "eV": {"r²SCAN": 0.84, "HSE06": 0.86, "PBEsol": 0.8}, "initial-state_part_in_r²SCAN_eV": 1.79, "final-state_part_in_r²SCAN_eV": -0.95}], "in_r²SCAN": {"bader_charge_without_and_with_the_hole_e": [2.92, 2.36], "species'_gain_of_bader_electrons_with_the_hole": 0.11, "correction_for_the_hole's_images_already_included_eV": 3.61}}, {"line": "N 1s", "atom": "N2", "which_is": "N in SiMe2(NMe2)2, bonded to 2 C and Si, and to Hf of the surface", "atoms_like_it_with_itself": 1, "bond_lengths_ang": {"C": [1.49, 1.5], "Si": [1.84], "surface Hf": [2.32]}, "height_over_the_clean_face's_outermost_heavy_atom_ang": 1.4, "binding_energy_eV": {"r²SCAN": 404.98, "HSE06": 405.1, "PBEsol": 405.07}, "shifts": [{"from": "free SiMe2(NMe2)2's N bonded to 2 C and Si", "eV": {"r²SCAN": 1.33, "HSE06": 1.42, "PBEsol": 1.26}, "initial-state_part_in_r²SCAN_eV": 2.7, "final-state_part_in_r²SCAN_eV": -1.37}], "in_r²SCAN": {"bader_charge_without_and_with_the_hole_e": [-1.49, -1.32], "species'_gain_of_bader_electrons_with_the_hole": 0.16, "correction_for_the_hole's_images_already_included_eV": 3.41}}, {"line": "C 1s", "atom": "C3", "which_is": "C in SiMe2(NMe2)2, bonded to 3 H and N", "atoms_like_it_with_itself": 2, "bond_lengths_ang": {"H": [1.09, 1.1, 1.1], "N": [1.46]}, "height_over_the_clean_face's_outermost_heavy_atom_ang": 2.8, "binding_energy_eV": {"r²SCAN": 291.26, "HSE06": 291.27, "PBEsol": 291.21}, "shifts": [{"from": "free SiMe2(NMe2)2's C bonded to 3 H and N", "eV": {"r²SCAN": 0.23, "HSE06": 0.23, "PBEsol": 0.19}, "initial-state_part_in_r²SCAN_eV": 1.12, "final-state_part_in_r²SCAN_eV": -0.89}], "in_r²SCAN": {"bader_charge_without_and_with_the_hole_e": [0.34, -0.72], "species'_gain_of_bader_electrons_with_the_hole": 0.08, "range_of_the_like_atoms'_initial-state_shifts_from_this_one_eV": [0.0, 0.08], "correction_for_the_hole's_images_already_included_eV": 3.61}}, {"line": "C 1s", "atom": "C4", "which_is": "C in SiMe2(NMe2)2, bonded to 3 H and N", "atoms_like_it_with_itself": 2, "bond_lengths_ang": {"H": [1.09, 1.09, 1.1], "N": [1.5]}, "height_over_the_clean_face's_outermost_heavy_atom_ang": 1.6, "binding_energy_eV": {"r²SCAN": 291.26, "HSE06": 291.31, "PBEsol": 291.19}, "shifts": [{"from": "free SiMe2(NMe2)2's C bonded to 3 H and N", "eV": {"r²SCAN": 0.23, "HSE06": 0.26, "PBEsol": 0.18}, "initial-state_part_in_r²SCAN_eV": 1.57, "final-state_part_in_r²SCAN_eV": -1.34}], "in_r²SCAN": {"bader_charge_without_and_with_the_hole_e": [0.11, -0.87], "species'_gain_of_bader_electrons_with_the_hole": 0.13, "range_of_the_like_atoms'_initial-state_shifts_from_this_one_eV": [0.0, 0.09], "correction_for_the_hole's_images_already_included_eV": 3.39}}, {"line": "N 1s", "atom": "N5", "which_is": "N in SiMe2(NMe2)2, bonded to 2 C and Si", "atoms_like_it_with_itself": 1, "bond_lengths_ang": {"C": [1.45, 1.46], "Si": [1.71]}, "height_over_the_clean_face's_outermost_heavy_atom_ang": 2.5, "binding_energy_eV": {"r²SCAN": 404.11, "HSE06": 404.13, "PBEsol": 404.23}, "shifts": [{"from": "free SiMe2(NMe2)2's N bonded to 2 C and Si", "eV": {"r²SCAN": 0.46, "HSE06": 0.45, "PBEsol": 0.42}, "initial-state_part_in_r²SCAN_eV": 1.45, "final-state_part_in_r²SCAN_eV": -0.99}], "in_r²SCAN": {"bader_charge_without_and_with_the_hole_e": [-1.59, -1.33], "species'_gain_of_bader_electrons_with_the_hole": 0.1, "correction_for_the_hole's_images_already_included_eV": 3.56}}, {"line": "C 1s", "atom": "C6", "which_is": "C in SiMe2(NMe2)2, bonded to 3 H and Si", "atoms_like_it_with_itself": 2, "bond_lengths_ang": {"H": [1.09, 1.09, 1.09], "Si": [1.86]}, "height_over_the_clean_face's_outermost_heavy_atom_ang": 3.2, "binding_energy_eV": {"r²SCAN": 289.99, "HSE06": 290.02, "PBEsol": 290.03}, "shifts": [{"from": "free SiMe2(NMe2)2's C bonded to 3 H and Si", "eV": {"r²SCAN": 0.41, "HSE06": 0.42, "PBEsol": 0.39}, "initial-state_part_in_r²SCAN_eV": 1.27, "final-state_part_in_r²SCAN_eV": -0.86}], "in_r²SCAN": {"bader_charge_without_and_with_the_hole_e": [-0.78, -1.41], "species'_gain_of_bader_electrons_with_the_hole": 0.09, "range_of_the_like_atoms'_initial-state_shifts_from_this_one_eV": [0.0, 0.18], "correction_for_the_hole's_images_already_included_eV": 3.66}}, {"line": "Hf 4f7/2", "atom": "Hf7", "which_is": "surface Hf bonded to 4 O, and to N of the species", "atoms_like_it_with_itself": 1, "bond_lengths_ang": {"O": [1.92, 1.95, 2.04, 2.16], "species N": [2.32]}, "height_over_the_clean_face's_outermost_heavy_atom_ang": -0.7, "binding_energy_eV": {"r²SCAN": 22.25, "HSE06": 22.26, "PBEsol": 21.9}, "shifts": [{"from": "the substrate's own line", "eV": {"r²SCAN": 0.14, "HSE06": 0.16, "PBEsol": 0.15}, "initial-state_part_in_r²SCAN_eV": 0.01, "final-state_part_in_r²SCAN_eV": 0.13}], "in_r²SCAN": {"bader_charge_without_and_with_the_hole_e": [2.54, 2.67], "correction_for_the_hole's_images_already_included_eV": 3.12}}, {"line": "O 1s", "atom": "O8", "which_is": "surface O bonded to 2 Hf", "atoms_like_it_with_itself": 1, "bond_lengths_ang": {"Hf": [1.95, 2.03]}, "height_over_the_clean_face's_outermost_heavy_atom_ang": 0.0, "binding_energy_eV": {"r²SCAN": 534.96, "HSE06": 534.92, "PBEsol": 535.13}, "shifts": [{"from": "the substrate's own line", "eV": {"r²SCAN": -1.09, "HSE06": -1.13, "PBEsol": -1.06}, "initial-state_part_in_r²SCAN_eV": -1.06, "final-state_part_in_r²SCAN_eV": -0.03}], "in_r²SCAN": {"bader_charge_without_and_with_the_hole_e": [-1.25, -0.75], "correction_for_the_hole's_images_already_included_eV": 3.12}}, {"line": "Hf 4f7/2", "atom": "Hf9", "which_is": "surface Hf bonded to 6 O", "atoms_like_it_with_itself": 1, "bond_lengths_ang": {"O": [2.03, 2.07, 2.13, 2.13, 2.15, 2.28]}, "height_over_the_clean_face's_outermost_heavy_atom_ang": -0.8, "binding_energy_eV": {"r²SCAN": 21.84, "HSE06": 21.85, "PBEsol": 21.49}, "shifts": [{"from": "the substrate's own line", "eV": {"r²SCAN": -0.28, "HSE06": -0.25, "PBEsol": -0.27}, "initial-state_part_in_r²SCAN_eV": -0.36, "final-state_part_in_r²SCAN_eV": 0.08}], "in_r²SCAN": {"bader_charge_without_and_with_the_hole_e": [2.63, 2.75], "correction_for_the_hole's_images_already_included_eV": 3.1}}], "agreement_of_the_functionals": {"shifts_whose_sign_they_agree_on": 9, "shifts_whose_sign_they_disagree_on": 0, "their_mean_span": "0.06 eV, or 10% of the shifts' mean size"}, "clean_face's_top_atoms'_binding_energies_in_r²SCAN_eV": ["O bonded to 2 Hf, 0.3 Å deep: 535.15", "Hf bonded to 5 O, 0.9 Å deep: 22.14", "Hf bonded to 6 O, 1.1 Å deep: 21.97", "O bonded to 3 Hf, 1.7 Å deep: 536.33", "O bonded to 4 Hf, 2.0 Å deep: 536.36", "O bonded to 4 Hf, 2.6 Å deep: 536.13"], "structure": {"about": "In Å, with z along the outward normal. The atoms with lines are numbered, and the rest of the species and the slab's nearest atoms follow.", "cell_ang": [[10.179, 0.0, 0.0], [0.0, 10.368, 0.0], [0.0, 0.0, 26.0]], "atoms": ["Si1 0.00 0.00 0.00", "N2 1.16 -0.35 -1.39", "C3 -2.04 -1.90 0.01", "C4 2.37 0.51 -1.23", "N5 -1.58 -0.56 -0.31", "C6 0.02 1.82 0.36", "Hf7 0.68 0.32 -3.56", "O8 4.44 -1.24 -2.85", "Hf9 5.89 -0.05 -3.62", "C 0.72 -0.93 1.45", "H 1.77 -0.67 1.63", "H 0.16 -0.64 2.35", "H 0.66 -2.01 1.36", "H -0.73 2.02 1.13", "H -0.22 2.43 -0.51", "H 0.98 2.14 0.76", "C -2.69 0.36 -0.50", "H -2.71 -2.26 -0.77", "H -1.20 -2.60 0.07", "H -2.58 -1.93 0.97", "H -3.46 -0.13 -1.12", "H -2.37 1.28 -0.99", "H -3.19 0.62 0.45", "C 1.56 -1.77 -1.37", "H 2.11 1.56 -1.39", "H 3.16 0.20 -1.92", "H 2.79 0.42 -0.22", "H 0.69 -2.42 -1.25", "H 2.29 -1.97 -0.58", "H 2.03 -2.05 -2.32", "O -0.46 1.60 -2.72", "O 2.16 1.33 -4.33", "Hf 4.17 -2.77 -4.02", "O 0.28 -1.41 -4.57", "O 4.89 1.56 -2.80", "O 7.23 1.39 -4.45", "O 7.62 -1.21 -3.20", "O 5.54 -1.53 -5.14", "O -0.22 1.10 -5.36", "O 4.87 1.00 -5.36", "O -0.27 6.44 -2.79", "O 2.33 6.68 -4.28", "O 2.46 3.98 -3.05", "O 5.04 -4.16 -2.84", "Hf 3.67 2.64 -3.90", "O 3.04 -1.71 -5.64", "Hf -1.53 2.70 -3.99", "Hf 1.35 2.17 -6.26", "O -2.56 3.99 -2.95", "Hf -1.35 -2.58 -3.94", "Hf 6.39 2.14 -6.24", "Hf 4.24 -0.46 -6.65", "Hf 1.03 5.28 -3.73", "Hf -0.91 -0.38 -6.67"]}, "run_times": ["the ground state of a slab in VASP, in PBEsol and then r²SCAN and then HSE06, with its answer to a field (123 atoms): 2,278 s on 16 vCPUs (Intel Xeon).", "a core hole of a slab in VASP, in PBEsol and then r²SCAN and then HSE06, 9 runs (123 atoms): 1,213 to 2,020 s each on 16 vCPUs (AMD EPYC, Intel Xeon)."]}